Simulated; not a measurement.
{"formula": "GdRh3Si2", "space_group": "P6/mmm", "property": "Bader charges", "method": {"name": "r²SCAN, with Bader's analysis of the density", "program": "our DFT code", "known_error": "In our tests on over 100 crystals, our DFT code's and VASP's mean charges of an element differed by 0.01 e in the median, and by about 0.3 e at most, in perchlorates, where our DFT code's match a calculation with all the electrons."}, "notes": ["A Bader charge is not an oxidation state: in a salt it's usually smaller, and in an alloy it also counts how the atoms share the space.", "Our own script averages the atoms' charges, and gives any maximum of the density on a bond between two like atoms of a non-metal or metalloid to those atoms.", "Electrons between the atoms, as in an electride, count as an atom's unless the density has a maximum there.", "The remaining notes are on the crystal's structure and ground state.", "A real form can lie above another if it is made at high pressure or temperature. DFT can also misrank two forms, as r²SCAN puts rutile above anatase, and hcp Co above bcc.", "r²SCAN can choose the wrong magnetic order in a metal."], "structure": {"cell": {"a": 5.518, "c": 3.639}, "sites": [["Gd", "1a", 0, 0, 0], ["Rh", "3g", 0.5, 0, 0.5], ["Si", "2c", "1/3", "2/3", 0]], "relaxed_in": "r²SCAN", "starting_structure": "a calculated one from the Materials Project"}, "values": {"mean_charges_e": {"Gd": 1.71, "Rh": -0.95, "Si": 0.57}, "mean_basin_volumes_Å3": {"Gd": 17.0, "Rh": 18.5, "Si": 11.7}}, "ground_state": {"method": "r²SCAN", "program": "our DFT code", "energy_above_hull_meV_per_atom": 51, "magnetic_order": "ferromagnetic"}, "notes_on_the_results": {"notes": ["The remaining notes are on the crystal's structure and ground state.", "The crystal lies 51 meV per atom above another structure of this formula, one built by analogy with a form of CeRh₃Si₂, in space group Imma."]}, "run_times": {"this_property": ["Our DFT code, r²SCAN single point with Bader charges (6 atoms, 2,304 k-points, spin-polarised): 1.9 min on 4 vCPUs (AMD EPYC)."]}}